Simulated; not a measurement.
{"formula": "Sr2LaAl2O7", "space_group": "I4/mmm", "property": "plasma frequency and Fermi velocity", "method": {"name": "r²SCAN", "program": "The DFT code and BoltzTraP2 26.3.1", "known_error": "In our tests on 28 metals, its plasma frequencies missed the measured ones by 13% in the median and were mostly too high, most of all in the magnets Fe and FeSn, at 1.7 and 2.6 times the measured."}, "notes": ["BoltzTraP2 interpolated the bands from 335 irreducible k-points. The sums over the Fermi surface are at 300 K, without spin–orbit coupling. The plasma frequency is Drude's, unscreened. All electrons are taken to have one mean free path λ, which isn't calculated. Correlations that make electrons heavier are left out.", "These are the figures of the magnetic order that is given, and can change much with that order.", "The remaining notes are on the crystal's structure and ground state.", "r²SCAN can give a metal moments that are too large, or that the real one lacks, and can choose the wrong order."], "caution": "The crystal's structure or ground state is in some doubt; see the notes after the results.", "values": {"plasma_frequency_eV": 1.37, "rms_fermi_velocity_1e5_m_per_s": 1.38, "resistivity_times_mean_free_path_1e-16_ohm_m2": 40.3, "lowest_plasma_frequency_eV": 0.97, "highest_plasma_frequency_eV": 1.53, "resistivity_times_mean_free_path_along_best_axis_1e-16_ohm_m2": 31.6, "resistivity_times_mean_free_path_along_worst_axis_1e-16_ohm_m2": 89.4, "spin_polarisation_of_current_percent": -99}, "structure": {"cell": {"a": 3.793, "c": 20.041}, "sites": [["Sr", "4e", 0, 0, 0.184], ["La", "2a", 0, 0, 0], ["Al", "4e", 0, 0, 0.4031], ["O", "2b", 0, 0, 0.5], ["O", "4e", 0, 0, 0.3088], ["O", "8g", 0, 0.5, 0.0914]], "relaxed_in": "r²SCAN", "starting_structure": "a calculated one, made by putting other elements into a structure from the Materials Project or the Crystallography Open Database and relaxing it with the learned potential PET-OMat"}, "ground_state": {"method": "r²SCAN", "program": "dft", "energy_above_hull_meV_per_atom": 36, "magnetic_order": "ferromagnetic", "kind_of_order_is_decided_in_this_method": false}, "notes_on_the_results": {"notes": ["The plasma frequency is 1.53 eV in the ab plane and 0.97 along c, with a root mean square of 1.37.", "The resistivity times λ is 31.6 × 10⁻¹⁶ Ω m² in the ab plane and 89.4 along c, with a harmonic mean of 40.3.", "The mean plasma frequency is 0.08 eV for the majority spin and 1.37 eV for the minority spin, which add in squares. In these sums the two spins have 0.00 and 0.45 states per eV and atom. With one relaxation time, the current's spin polarisation is 99%, in favour of the minority spin.", "The remaining notes are on the crystal's structure and ground state.", "The magnetic order is undecided, since the lowest states are too close to rank with confidence.", "The ground state's Fermi level lies about 0.3 eV below a gap of about 4.6 eV, with 1 hole between them for every 12 atoms. The crystal's carriers and moments are those of holes in its anions' p bands. A functional without exact exchange spreads such holes too far, and so can a hybrid on the same symmetric structure. A real crystal would probably trap them, on single anions or in bonds between two, and not be a magnetic metal."]}, "run_times": {"this_property": ["r²SCAN single point with band energies, 5 runs (12 atoms, 784 k-points, spin-polarised): from 11 s (bands at 65 k-points) to 23 s (bands at 320 k-points) on 16 vCPUs (AMD EPYC), summing to 99 s.", "BoltzTraP2, band interpolation and Boltzmann transport, 3 runs (12 atoms, 10 bands): from 5 s (65 irreducible k-points) to 6 s (335 irreducible k-points) on 4 vCPUs (AMD EPYC), summing to 17 s.", "Together these used 28 vCPU-minutes."]}}